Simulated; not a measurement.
{"formula": "RaAg2GeS4", "space_group": "I-42m", "property": "electric field gradients and quadrupole couplings", "method": {"name": "r²SCAN", "program": "dft", "known_error": "In our tests on 74 crystals, 83 quadrupole couplings of various elements lay typically 10% from the measured ones, and within 25% four times in five, though small ones can be far off."}, "notes": ["The gradients are for atoms at rest. Vzz is the tensor's principal value of largest size. A coupling is the size of eQVzz/h, for the isotope's tabulated quadrupole moment Q (Stone, IAEA, INDC(NDS)-0833, 2021).", "We haven't compared a gradient at Ra with measurement, so the known error doesn't cover it.", "The values leave out spin–orbit coupling.", "The remaining notes are on the crystal's structure and ground state.", "Nearly all the compounds of Ra from which the hull is built are copies of like elements' compounds, so a missing competing phase is likelier than usual.", "r²SCAN puts Cu's and Ag's filled d levels too high, so such a compound's gap is typically 0.6 to 1.1 eV too narrow, and can close."], "structure": {"cell": {"a": 6.841, "c": 8.367}, "sites": [["Ag", "4d", 0, 0.5, 0.25], ["Ra", "2a", 0, 0, 0], ["Ge", "2b", 0, 0, 0.5], ["S", "8i", 0.1874, 0.1874, 0.3467]], "relaxed_in": "r²SCAN", "starting_structure": "a calculated one, made by putting other elements into a structure from the Materials Project or the Crystallography Open Database, with its cell estimated from like compounds, by learned potentials and a fit to DFT's volumes"}, "values": {"sites": {"Ag": {"Vzz_1e21_V_per_m2": 10.7, "asymmetry": 0.0}, "Ra": {"Vzz_1e21_V_per_m2": -3.13, "asymmetry": 0.0}, "Ge": {"Vzz_1e21_V_per_m2": 0.59, "asymmetry": 0.0, "isotope": "73Ge", "quadrupole_coupling_size_MHz": 2.78, "highest_NQR_line_MHz": 0.463}, "S": {"Vzz_1e21_V_per_m2": 12.7, "asymmetry": 0.75, "Vzz_axis": "towards a neighbouring Ge", "isotope": "33S", "quadrupole_coupling_size_MHz": 21.3, "highest_NQR_line_MHz": 11.6}}}, "ground_state": {"method": "r²SCAN", "program": "dft", "energy_above_hull_meV_per_atom": 0, "magnetic_order": "none"}, "notes_on_the_results": {"notes": ["By Löwdin's projections, S's p orbital along the axis of Vzz holds 1.33 electrons, and the two across it 1.71 each on average. These counts move charge from anions to cations, so they compare only between sites with like neighbours, and to about 0.03 electron. In our tests such counts followed large changes of a gradient, but not always those of about 10%."]}, "run_times": {"this_property": ["r²SCAN single point with electric field gradients (8 atoms, 192 k-points): 17 s on 4 vCPUs (Intel Xeon).", "r²SCAN single point (8 atoms, 192 k-points): 22 s on 4 vCPUs (Intel Xeon).", "Together these used 2.6 vCPU-minutes."]}}